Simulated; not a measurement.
{"formula": "NaLi2CuS2", "space_group": "Ibam", "property": "effective masses", "method": {"name": "r²SCAN without spin–orbit coupling or phonons, as the bare bands' conductivity masses, averaged over each edge's carriers at 300 K", "program": "The DFT code and BoltzTraP2 26.3.1", "known_error": "In our tests against HSE06 with spin–orbit coupling, r²SCAN's mean masses were 8% off for the electrons of 12 semiconductors and 13% off for the holes of nine, which were mostly too light."}, "notes": ["A carrier's mass is the harmonic mean over directions.", "The distance to the next band is the least at one k-point, among the states within 0.1 eV of the edge.", "Coordinates of k are in the reciprocal axes of the conventional cell.", "The remaining notes are on the crystal's structure and ground state.", "r²SCAN puts Cu's and Ag's filled d levels too high, so such a compound's gap is typically 0.6 to 1.1 eV too narrow, and can close."], "values": {"electron_mass_mₑ": 0.46, "electron_masses_by_direction_mₑ": {"along a": 0.41, "along c": 0.49, "along b": 0.51}, "electron_density_of_states_mass_mₑ": 0.51, "effective_density_of_conduction_states_at_300_K_per_cm3": 9e+18, "conduction_bottom_at": "Γ", "distance_to_the_next_conduction_band_eV": 0.38, "hole_mass_mₑ": 1.5, "hole_masses_by_direction_mₑ": {"along c": 0.82, "along b": 2.1, "along a": 2.7}, "hole_density_of_states_mass_mₑ": 1.6, "effective_density_of_valence_states_at_300_K_per_cm3": 5.2e+19, "valence_top_at": "zone-boundary point k = (0, 1, 0)", "distance_to_the_next_valence_band_eV": 0.19}, "structure": {"cell": {"a": 5.77, "b": 11.682, "c": 6.372}, "sites": [["Na", "4a", 0, 0, 0.25], ["Li", "8g", 0, 0.2619, 0.25], ["Cu", "4d", 0.5, 0, 0], ["S", "8j", 0.2446, 0.3587, 0]], "relaxed_in": "r²SCAN", "starting_structure": "a calculated one, made by putting other elements into a structure from the Materials Project or the Crystallography Open Database and relaxing it with the learned potential PET-OMat"}, "ground_state": {"method": "r²SCAN", "program": "dft", "energy_above_hull_meV_per_atom": 44, "magnetic_order": "none"}, "run_times": {"this_property": ["r²SCAN single point with band energies, 2 runs (12 atoms, 48 k-points): 10 s (bands at 25 k-points) and 15 s (bands at 48 k-points) on 4 vCPUs (Intel Xeon).", "r²SCAN single point with band energies, 4 runs (12 atoms, 48 k-points): from 7 s (bands at 194 k-points) to 20 s (bands at 320 k-points) on 16 vCPUs, summing to 50 s.", "BoltzTraP2, band interpolation and Boltzmann transport (12 atoms, 5 bands, 419 irreducible k-points): 15 s on 4 vCPUs (AMD EPYC).", "Together these used 16 vCPU-minutes."]}}